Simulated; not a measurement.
{"formula": "LiTlSnF4", "space_group": "P2_1/m", "property": "spin–orbit splittings at the band edges", "method": {"name": "r²SCAN with spin–orbit coupling", "program": "dft", "known_error": "In our tests on 11 semiconductors with no atom heavier than tellurium, r²SCAN's split-off energies were typically 5% under the measured ones (in Carrier and Wei, arXiv:cond-mat/0403409), while its gaps are usually too narrow, and its spin splittings have had only one test against measurement (Sakano et al., arXiv:1205.3005)."}, "notes": ["The bands, and so the gap, were made self-consistent with spin–orbit coupling, with no atom moved.", "The crystal has an inversion, which with time reversal keeps every level twofold, so no band's spins are split.", "Coordinates of k are in the reciprocal axes of the conventional cell.", "The remaining notes are on the crystal's structure and ground state.", "Without spin–orbit coupling, the gap in r²SCAN of a halide of Tl or Pb is typically about 10% too narrow."], "values": {"r²SCAN_gap_without_the_coupling_eV": 3.16, "r²SCAN_gap_with_the_coupling_eV": 3.1, "valence_top_at": "near k = (0.18, 0, −0.42)", "conduction_bottom_at": "near k = (0.5, 0.17, −0.5)", "valence_spin_splitting_meV": 0, "valence_spin_splitting_coefficient_α_eV_Å": 0, "conduction_spin_splitting_meV": 0, "conduction_spin_splitting_coefficient_α_eV_Å": 0}, "structure": {"cell": {"a": 6.026, "b": 5.78, "c": 7.032, "beta": 103.86}, "sites": [["Li", "2e", 0.0002, 0.25, 0.2733], ["Tl", "2e", 0.3009, 0.25, 0.9333], ["Sn", "2e", 0.7047, 0.25, 0.5746], ["F", "2e", 0.036, 0.25, 0.5431], ["F", "2e", 0.6917, 0.25, 0.2316], ["F", "4f", 0.1493, 0.5038, 0.2063]], "relaxed_in": "r²SCAN", "starting_structure": "a calculated one from the Alexandria database"}, "ground_state": {"method": "r²SCAN", "program": "dft", "energy_above_hull_meV_per_atom": 64, "magnetic_order": "none"}, "notes_on_the_results": {"notes": ["Without the coupling, neither edge is a threefold level that lies clear of the other bands, so no split-off energy is given."]}, "run_times": {"this_property": ["r²SCAN+SOC single point with band energies (14 atoms, 40 k-points, with a search for the band edges over many further k-points): 16 s on 16 vCPUs (Intel Xeon)."]}}